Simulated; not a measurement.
{"formula": "NaCeAgS3", "space_group": "P2_1/m", "property": "electric field gradients and quadrupole couplings", "method": {"name": "r²SCAN", "program": "dft", "known_error": "In our tests on 74 crystals, 83 quadrupole couplings of various elements lay typically 10% from the measured ones, and within 25% four times in five, though small ones can be far off."}, "notes": ["The gradients are for atoms at rest. Vzz is the tensor's principal value of largest size. A coupling is the size of eQVzz/h, for the isotope's tabulated quadrupole moment Q (Stone, IAEA, INDC(NDS)-0833, 2021). A site's number counts its element's sites in the structure's order.", "Spin–orbit coupling is left out, which can move the gradients at and beside Ce. In our tests it moved some heavy elements' by next to nothing, and Bi's in Bi₂Se₃ by over half.", "The remaining notes are on the crystal's structure and ground state.", "r²SCAN leaves the 4f electron of trivalent Ce at the Fermi level, which can make an insulator a metal. A partly filled 4f shell has several states in r²SCAN, and a calculation can end in one that is up to 0.1 eV per atom above the lowest.", "r²SCAN puts Cu's and Ag's filled d levels too high, so such a compound's gap is typically 0.6 to 1.1 eV too narrow, and can close."], "caution": "The crystal's structure or ground state is in some doubt; see the notes after the results.", "structure": {"cell": {"a": 7.114, "b": 4.13, "c": 9.956, "beta": 100.75}, "sites": [["Na", "2e", 0.1294, 0.25, 0.1659], ["Ag", "2e", 0.8525, 0.25, 0.4378], ["Ce", "2e", 0.3705, 0.25, 0.8189], ["S", "2e", 0.0122, 0.25, 0.6869], ["S", "2e", 0.5107, 0.25, 0.3177], ["S", "2e", 0.7214, 0.25, 0.0084]], "relaxed_in": "r²SCAN", "starting_structure": "a calculated one from the Alexandria database"}, "values": {"sites": {"Na": {"Vzz_1e21_V_per_m2": 0.29, "asymmetry": 0.06, "Vzz_axis": "at 68° to its shortest bond (to S)", "isotope": "23Na", "quadrupole_coupling_size_MHz": 0.725, "highest_NQR_line_MHz": 0.363}, "Ag": {"Vzz_1e21_V_per_m2": -5.15, "asymmetry": 0.11}, "Ce": {"Vzz_1e21_V_per_m2": 7.97, "asymmetry": 0.37}, "S1": {"Vzz_1e21_V_per_m2": -4.19, "asymmetry": 0.74, "isotope": "33S", "quadrupole_coupling_size_MHz": 7.03, "highest_NQR_line_MHz": 3.82}, "S2": {"Vzz_1e21_V_per_m2": 5.25, "asymmetry": 0.18, "isotope": "33S", "quadrupole_coupling_size_MHz": 8.81, "highest_NQR_line_MHz": 4.43}, "S3": {"Vzz_1e21_V_per_m2": -0.39, "asymmetry": 0.28, "isotope": "33S", "quadrupole_coupling_size_MHz": 0.659, "highest_NQR_line_MHz": 0.334}}}, "ground_state": {"method": "r²SCAN", "program": "dft", "energy_above_hull_meV_per_atom": 25, "magnetic_order": "none"}, "notes_on_the_results": {"notes": ["The remaining notes are on the crystal's structure and ground state.", "Its Ce comes out tetravalent, with no moment, which is doubtful in a compound without N, O, F or Cl: in our tests Ce was trivalent in all 30 such compounds that had a gap and a measured structure, though most of their formulas ask for that. So the real crystal, if it exists, may have moments on Ce, and then a narrower gap or none, whatever the method's usual error."]}, "run_times": {"this_property": ["r²SCAN single point with electric field gradients (12 atoms, 144 k-points): 59 s on 4 vCPUs (Intel Xeon)."]}}